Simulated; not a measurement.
{"formula": "C12H12CdCl2N2O2", "space_group": "P-1", "property": "refractive index and optical absorption", "method": {"name": "r²SCAN+rVV10 by independent particles, moved to HSE06's gap, without excitons, local fields, phonons or spin–orbit coupling", "program": "dft", "known_error": "In our tests on 54 crystals with direct gaps over 1.2 eV, it missed the refractive index measured below the gap by 3% on average, while Abbe numbers were about a quarter too high, and absorption near the edge was often only half the measured."}, "notes": ["Local fields would lower the index and the absorption most for light polarised perpendicular to its layers. In our tests on four layered semiconductors, that index less the one within the layers was 0.2 to 0.6 too high, so a large birefringence may be half the real one, and a small one many times too small or of the wrong sign.", "The onsets share the error of HSE06's gap. In our tests on 150 semiconductors to which it gave 1 to 4 eV, HSE06 missed the measured gap by 0.3 eV on average, and was up to about 1 eV too narrow in ionic ones.", "Coordinates of k are in the reciprocal axes of the conventional cell.", "The remaining notes are on the crystal's structure and ground state.", "The gap in r²SCAN+rVV10 is typically 20 to 30% too narrow, by our tests."], "structure": {"cell": {"a": 3.853, "b": 7.893, "c": 9.94, "alpha": 84.09, "beta": 82.65, "gamma": 83.68}, "sites": [["N", "2i", 0.0152, 0.2154, 0.8044], ["H", "2i", 0.0288, 0.6018, 0.0533], ["H", "2i", 0.0793, 0.9075, 0.6972], ["H", "2i", 0.1955, 0.5969, 0.766], ["H", "2i", 0.184, 0.41, 0.3173], ["H", "2i", 0.4068, 0.6062, 0.1332], ["H", "2i", 0.3437, 0.7023, 0.5309], ["Cd", "1a", 0, 0, 0], ["C", "2i", 0.0201, 0.5129, 0.7345], ["C", "2i", 0.1206, 0.6152, 0.1507], ["C", "2i", 0.1922, 0.2409, 0.6866], ["C", "2i", 0.2687, 0.9464, 0.6127], ["C", "2i", 0.3564, 0.1147, 0.5943], ["C", "2i", 0.4128, 0.8327, 0.519], ["O", "2i", 0.2223, 0.4048, 0.6365], ["Cl", "2i", 0.4186, 0.178, 0.1001]], "relaxed_in": "r²SCAN+rVV10", "starting_structure": "a measured one from the Crystallography Open Database"}, "values": {"refractive_index_at_long_wavelengths": 1.85, "electronic_permittivity": 3.44, "refractive_index_at_589_nm": 1.91, "refractive_index_at_589_nm_by_polarisation": {"at 33° from a": 1.68, "at 26° from b": 1.9, "at 40° from c": 2.14}, "birefringence_at_long_wavelengths": 0.379, "birefringence_at_589_nm": 0.458, "abbe_number": 18, "onset_of_direct_absorption_at_1_per_μm_eV": 3.89, "onset_above_band_gap_eV": 0.25, "onset_of_direct_absorption_at_10_per_μm_eV": 3.91, "direct_absorption_at_589_nm_per_μm": 0, "efficiency_of_an_ideal_solar_cell_0.5_μm_thick_by_direct_absorption_percent": 0.1}, "ground_state": {"method": "r²SCAN+rVV10", "program": "dft", "energy_above_hull_meV_per_atom": 215, "magnetic_order": "none"}, "notes_on_the_results": {"notes": ["Every transition is moved up by 0.80 eV, which makes the least direct gap 3.89 eV, as in HSE06. The band gap in HSE06 is 3.64 eV, and without phonons nothing is absorbed between the two.", "The transition across r²SCAN+rVV10's least direct gap, at a point near k = (0.03, 0.11, 0.4), is allowed: its Kane energy 2|p|²/m is 1.63 eV, as a mean over polarisations.", "Some polarisation reaches 1 per μm at 3.89 eV, and at 4.18 eV all of them do, a spread of 0.29 eV. The first polarisation lies at 44° from c and the last at 49° from c, 89° apart.", "Up to 11 eV, the mean ε₂, smoothed, has 6 peaks, of which the lowest in energy and the most prominent are 3.7 at 4.1 eV, 2.1 at 5.6 eV, 1.7 at 6.7 eV and 2.6 at 8.5 eV."]}, "run_times": {"this_property": ["HSE06 single point with band energies (31 atoms, 36 k-points, bands at 5 k-points): 30 s on 16 vCPUs (AMD EPYC).", "r²SCAN+rVV10 single point with independent-particle optics, 2 runs (31 atoms, 64 k-points): 16 s (1 k-point for the optics, 44 empty bands) and 2.5 min (74 empty bands) on 16 vCPUs (AMD EPYC).", "Together these used 53 vCPU-minutes."]}}